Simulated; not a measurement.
{"formula": "Ba2LaSbO6", "space_group": "R-3", "property": "point defect", "of": {"defect": "Si on Sb's site"}, "method": {"name": "HSE06 supercell at one k-point, with the atoms held where r²SCAN left them after a search in PBEsol, and corrected for its size", "program": "VASP 6.6.1, with our DFT code for the band gap and the permittivities, and pydefect 0.10.1 for the correction", "known_error": "Only two deep acceptors' levels were checked, which were 0.06 and 0.13 eV deeper than measured; it binds localised holes less deeply than our study in r²SCAN, by up to 2 eV in the widest gaps."}, "notes": ["Charges from +3 to −1 were calculated, in a supercell of 60 atoms whose images lie 10.5 Å apart. There, at one mean-value k-point, away from Γ, VASP relaxed 18 defect structures with PBEsol, and then, with r²SCAN, the best at each charge that the defect held. A relaxation stops, often at its first step in the second functional, once it is predicted to gain under 4 meV more in the first or 8 meV in the second, and that gain is counted. One that runs out of steps may have up to 50 meV left. The size correction (after Kumagai and Oba) uses a static permittivity of 20 to 27 by axis.", "VASP then ran HSE06 on six of the defect's structures and on the perfect cell, with the atoms held. Those are the states that were stable in r²SCAN or might become so, and the hybrid hasn't tested any other charge. The valence-band top is the perfect cell's highest level, moved by r²SCAN's step from its k-point to the true top, and the gap of 5.9 eV is HSE06's by our DFT code. These values leave out spin–orbit coupling, which hardly changes the ground state's gap.", "This Si has no valence electron left to give once the defect's charge is −1, so at +1 the further holes are on the host's atoms. Only the nearest neighbours are listed, so longer bonds may be left out.", "The remaining notes are on the crystal's structure and ground state.", "The gap in r²SCAN is typically 20 to 30% too narrow, by our tests."], "caution": "Some of these results are doubtful; see the notes after them.", "values": {"host_band_gap_eV": 5.85, "stable_charges": [2, 1, -1], "transition_levels": [{"charges": "+2/+1", "above_valence_band_eV": 1.0, "below_conduction_band_eV": 4.85}, {"charges": "+1/-1", "above_valence_band_eV": 1.54, "below_conduction_band_eV": 4.31}]}, "structure": {"cell": {"a": 6.14, "c": 14.852}, "sites": [["Ba", "6c", 0, 0, 0.2517], ["La", "3a", 0, 0, 0], ["Sb", "3b", 0, 0, 0.5], ["O", "18f", 0.031, 0.4669, 0.2441]], "relaxed_in": "r²SCAN", "starting_structure": "a calculated one from the Materials Project"}, "ground_state": {"method": "r²SCAN", "program": "our DFT code", "energy_above_hull_meV_per_atom": 0, "magnetic_order": "none"}, "notes_on_the_results": {"notes": ["As the Fermi level rises through the gap, the defect's charge goes from +2 to +1, then −1. (+2/+1) lies 1.00 eV above the valence-band top and 4.85 eV below the conduction-band bottom. (+1/−1) lies 1.54 eV above the valence-band top and 4.31 eV below the conduction-band bottom. It takes more than one electron at once (negative U), and there the charge 0 lies 0.15 eV higher.", "Counting from the valence-band top, the study from r²SCAN's energies, in the same gap, has (+3/+2) at 0.12 eV; (+2/+1) at 1.25 eV; (+1/0) unsettled at 1.31 eV; (0/−1) at 1.60 eV. That study's energy at a charge of 0 isn't plain r²SCAN's, whose self-interaction tends to spread a carrier. The trapped hole's energy is taken from its orbital, as calculated in the same structure without that carrier.", "At a charge of −1, it has 6 O at 1.86 Å, where Sb had 6 O at 2.00 Å. At a charge of +1, it has 6 O at 1.71 to 2.04 Å, where Sb had 6 O at 2.00 Å, and lies 0.3 Å off the site, and 2 O atoms have moved 0.6 to 0.8 Å off their sites, and two O have formed a bond of 1.51 Å. At a charge of +2, with one unpaired electron and 90% of the atoms' spin on four O, it has 5 O at 1.66 to 1.85 Å, where Sb had 6 O at 2.00 Å (of which 1 O is now 2.46 Å away), and lies 0.4 Å off the site, and one O atom has moved 1.0 Å off its site, and two O have formed a bond of 1.44 Å.", "With self-interaction taken out, the study in r²SCAN traps a hole 1.60 eV from the valence-band top, at a charge of 0. Methods can differ by half an eV or more on such a carrier, even on one structure.", "Much of the conduction-band bottom lies on La, whose 4f levels r²SCAN misplaces, so the defect's levels are less sure than usual.", "In r²SCAN another spin lay about as low at a charge of +1. The hybrid wasn't run with that spin, so such a charge may be more stable than it seems here.", "HSE06 often makes so wide a gap too narrow, by a few tenths of an eV or, in the widest, by over 2 eV, so levels may lie further from one edge or both than is given, and one just inside the true gap may be missed."]}, "run_times": {"this_property": ["Our DFT code, r²SCAN single point (10 atoms, 4×4×4 k-mesh): 7 s on 4 vCPUs (AMD EPYC).", "Our DFT code, HSE06 single point with band energies (10 atoms, 3×3×3 k-mesh, bands at 1 k-point): 16 s on 16 vCPUs (AMD EPYC).", "Our DFT code, r²SCAN single point with band energies (10 atoms, 5×5×5 k-mesh, bands at 4 k-points): 10 s on 4 vCPUs (AMD EPYC).", "Our DFT code, r²SCAN DFPT Γ-point phonons, permittivity and Born charges with their ground state (10 atoms, 4×4×4 k-mesh, further k-points of its own for the field's response): 22 s on 16 vCPUs (AMD EPYC).", "pydefect, finite-size charge corrections, 29 runs: 2 to 3 s each on 4 vCPUs (AMD EPYC), summing to 66 s.", "Its runs, timed or not, include those on the perfect crystal, and the semilocal search for the defect's structures."]}}